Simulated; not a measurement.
{"title": "In(CH₃)₂* → InCH₃* + CH₃*, at two bonded surface atoms (Ga–H and N–In(CH₃)₂) on GaN(10-10)", "sort": "decomposition of an adsorbed fragment", "process": "epitaxy on GaN from the vapour, or its doping, pretreatment or contamination", "equation": "In(CH₃)₂* → InCH₃* + CH₃*", "surface": "GaN(10-10): the unreconstructed m-plane. It is clean but for the reacting site. The site is two bonded surface atoms (Ga and N), of which the first bears H and the second In(CH₃)₂. In the equation, * marks a group on the surface.", "series": [{"series": "decomposition of an adsorbed fragment, as the reaction changes (crystal: GaN; face: (10-10); cover of the other sites: none; site: two bonded surface atoms; group's atom: the anion; other atom's group: H)", "what_changes": "the reaction", "here": "In(CH₃)₂* → InCH₃* + CH₃*, at two bonded surface atoms (Ga–H and N–In(CH₃)₂)"}, {"series": "decomposition of an adsorbed fragment, as the crystal changes (reaction: In(CH₃)₂* → InCH₃* + CH₃*; face: (10-10); cover of the other sites: none; site: two bonded surface atoms; group's atom: the anion; other atom's group: H)", "what_changes": "the crystal", "here": "GaN, at two bonded surface atoms (Ga–H and N–In(CH₃)₂)"}], "method": {"slab": "The slab has 6 atomic layers, and was built at the bulk's r²SCAN+rVV10 lattice constants. Its lowest two layers are held, as is the underside's ending of H. The top's reconstruction and cover were chosen, and weren't tested against others. For this record DFT relaxed all but the 48 held atoms of the slab's 122 (Ga₄₈InC₂H₂₃N₄₈), in a periodic cell of 12.71 by 10.35 Å at 90° (1.32 nm²) that is 25 Å high.", "dft": "Plane-wave PAW DFT in our DFT code, with a cutoff of 510 eV (around which the plane waves fade out), a 2×2 mesh of k-points shifted from Γ by 0.5 and 0.5 of a step, Gaussian smearing of 0.02 eV and a dipole correction. Structures were converged on r²SCAN+rVV10's own forces, to 0.03 eV/Å unless a doubt says otherwise, by our optimiser, in which a learned potential only chooses the next point. Each energy is then a single point with a search for lower electronic states, magnetic ones included. The values in HSE06-D3(BJ), rev-vdW-DF2, RPBE and ωB97M-V are such single points on r²SCAN+rVV10's structures, and not those methods' own minima or saddles. RPBE has no dispersion term, so can put a state that dispersion binds, as it does a large adsorbed molecule, far too high.", "search": "Paths were searched with the potential PET-MAD (PET-MAD-S 1.6, learned from r²SCAN without spin), with D3(BJ) added. From 12 choices of reacting atoms it relaxed 104 poses with the bonds half made, tried to climb from 16 of them to saddles, and drove the bonds from 10 other starts, and found 5 paths, repeats included. The choices were of these sorts: the group's CH₃ moves to a surface Ga atom that is three or more bonds from its site, and its In atom bonds to a surface N atom that is two bonds from its site; the group's CH₃ moves to a surface Ga atom that is three or more bonds from its site, and its In atom bonds to a surface Ga atom that is three or more bonds from its site; the group's CH₃ moves to a surface N atom that is two bonds from its site, and its In atom bonds to a surface Ga atom that is three or more bonds from its site; the group's CH₃ moves to a surface N atom that is two bonds from its site, and its In atom bonds to a surface N atom that is two bonds from its site. One of the lowest paths was then tried in DFT. Each saddle has a negative curvature in DFT, and was followed down on both sides. A lower path, or another reaction altogether, may exist.", "zero_point_terms": "They are harmonic, from the vibrations of 16 atoms at and around the reacting bonds, with all the others held. Each is for r²SCAN+rVV10's own states, and needn't suit a method whose value is between others.", "warnings": "The optimiser's points go through the program's interface for dynamics, which can warn of a trajectory's energy whenever the search jumps to an unrelated structure. A real change of electronic state at a given structure shows against its single point, and is then listed as a doubt."}, "known_errors": ["This sort of step missed our check against measurements. Against a barrier that we estimated from the measured lifetime of SiH₃ on Si(001) and an assumed prefactor, with zero-point terms added and the lowest of our mechanisms, r²SCAN+rVV10 was 0.34 eV too low (36% of its size). On the same structures the error was 0.34 eV (37%) in HSE06-D3(BJ), 0.53 eV (56%) in rev-vdW-DF2, 0.40 eV (43%) in RPBE.", "In 94 random steps of this kind, a second search with two to four times the tries found a path more than 0.1 eV lower, or one with no barrier, in 6, where barriers averaged 1.0 eV. Six slower ones hadn't ended, and neither search can find a mechanism that wasn't among its routes.", "On our structures, mostly of non-metals, VASP's single points repeated 133 of r²SCAN+rVV10's barriers to 0.008 eV on average (1% of their mean size), and 159 reaction energies to 0.012 eV (1%). A finer k-mesh moved such values by under 0.01 eV on average (under 1%), and by 0.17 eV at most.", "Energies are electronic ones, extrapolated to no smearing, with no zero-point, thermal or entropy terms and no spin–orbit coupling. They hold for this slab and coverage, and the slab's size wasn't varied for this case."], "doubts": ["Some of these results are doubtful; see the notes after them."], "reacting_bonds": {"site_and_mechanism": "the group's CH₃ moves to a surface Ga atom that is three or more bonds from its site, and its In atom bonds to a surface N atom that is two bonds from its site", "bonds_to_form": ["C115–Ga1", "In114–N5"], "bonds_to_break": ["In114–C115"]}, "outcome": "One saddle was found on the path.", "values": [{"quantity": "barrier", "definition": "The energy of the saddle less that of the surface before the step.", "eV": {"r²SCAN+rVV10": 0.14, "HSE06-D3(BJ)": 0.13, "rev-vdW-DF2": 0.18, "RPBE": 0.2, "ωB97M-V": 0.17}, "agreement": "The slab's 4 methods with dispersion span 0.05 eV, or 36% of r²SCAN+rVV10's value.", "zero_point_term_to_add_eV": {"r²SCAN+rVV10": -0.01}}, {"quantity": "reverse barrier", "definition": "The energy of the saddle less that of the path's end.", "eV": {"r²SCAN+rVV10": 0.42, "HSE06-D3(BJ)": 0.37, "rev-vdW-DF2": 0.45, "RPBE": 0.48, "ωB97M-V": 0.36}, "agreement": "The slab's 4 methods with dispersion span 0.09 eV, or 21% of r²SCAN+rVV10's value.", "zero_point_term_to_add_eV": {"r²SCAN+rVV10": -0.03}}, {"quantity": "reaction energy", "definition": "The energy of the path's end less that of the surface before the step. It's negative where the step releases energy. The product is the minimum in which this path ends, and may not be the lowest.", "eV": {"r²SCAN+rVV10": -0.28, "HSE06-D3(BJ)": -0.24, "rev-vdW-DF2": -0.27, "RPBE": -0.28, "ωB97M-V": -0.19}, "agreement": "The slab's 4 methods with dispersion agree on the sign, and span 0.09 eV, or 32% of r²SCAN+rVV10's value. RPBE, without dispersion, has the same sign as r²SCAN+rVV10.", "zero_point_term_to_add_eV": {"r²SCAN+rVV10": 0.03}}, {"quantity": "reaction energy to the lowest product found", "definition": "The same equation's energy, to the lowest product of a separate search over sites and conformers, which a learned potential proposed and DFT relaxed. No path to that product was calculated. This case's series take this value. Its route or site, before it relaxed: the group's CH₃ moves to a surface N atom that is two bonds from its site, and its In atom bonds to a surface Ga atom that is three or more bonds from its site. In it Ga1 is bonded to N22, N21, N5 and In114; N5 is bonded to C115, Ga25, Ga1 and Ga26; In114 is bonded to C119, N13 and Ga1; C115 is bonded to H118, H117, H116 and N5.", "eV": {"r²SCAN+rVV10": -0.68, "HSE06-D3(BJ)": -0.76, "rev-vdW-DF2": -0.85, "RPBE": -0.75, "ωB97M-V": -0.64}, "agreement": "The slab's 4 methods with dispersion agree on the sign, and span 0.21 eV, or 31% of r²SCAN+rVV10's value. RPBE, without dispersion, has the same sign as r²SCAN+rVV10."}], "rate_constants": {"about": "log₁₀ of rates in s⁻¹ over one saddle at one site, by harmonic transition-state theory. Each takes its method's energies, and r²SCAN+rVV10's quantum vibrations of the atoms that the zero-point terms cover, with those under 50 cm⁻¹ raised to that. The spread is that of the methods with dispersion. It isn't the whole error, since tunnelling, other paths, anharmonic motion and the other atoms' entropy are left out. None is given where a barrier is too low for the theory, or from a molecule that the method binds by under 3kT. They haven't been checked against measurements, and aren't rates of growth or etching.", "tables": [{"of": "From the surface before the step over the saddle.", "rates": [{"celsius": 700, "log10_per_second": {"r²SCAN+rVV10": 11.6, "HSE06-D3(BJ)": 11.6, "rev-vdW-DF2": 11.4, "RPBE": 11.3, "ωB97M-V": 11.4}, "spread_in_decades": 0.2}, {"celsius": 900, "log10_per_second": {"r²SCAN+rVV10": 11.7, "HSE06-D3(BJ)": 11.7, "rev-vdW-DF2": 11.5, "RPBE": 11.5, "ωB97M-V": 11.6}, "spread_in_decades": 0.2}, {"celsius": 1100, "log10_per_second": {"r²SCAN+rVV10": 11.8, "HSE06-D3(BJ)": 11.8, "rev-vdW-DF2": 11.6, "RPBE": 11.6, "ωB97M-V": 11.7}, "spread_in_decades": 0.2}]}, {"of": "Backwards from the path's end over the saddle.", "rates": [{"celsius": 700, "log10_per_second": {"r²SCAN+rVV10": 10.3, "HSE06-D3(BJ)": 10.6, "rev-vdW-DF2": 10.1, "RPBE": 10.0, "ωB97M-V": 10.6}, "spread_in_decades": 0.5}, {"celsius": 900, "log10_per_second": {"r²SCAN+rVV10": 10.7, "HSE06-D3(BJ)": 10.9, "rev-vdW-DF2": 10.5, "RPBE": 10.4, "ωB97M-V": 10.9}, "spread_in_decades": 0.4}, {"celsius": 1100, "log10_per_second": {"r²SCAN+rVV10": 10.9, "HSE06-D3(BJ)": 11.1, "rev-vdW-DF2": 10.8, "RPBE": 10.7, "ωB97M-V": 11.1}, "spread_in_decades": 0.3}]}]}, "states": {"about": "All of these are r²SCAN+rVV10's, unless a key names another method. An atom's number is its place in the cell, and a bonded neighbour is any atom within about 1.3 times the sum of the covalent radii, which at a saddle can be a mere contact. Energies count from the surface before the step, with any arriving gas far away. An imaginary wavenumber is from DFT's curvature along a direction that the optimiser's model gave, so its size is a lower limit. A slab's gap and edges are those of the whole thin slab at its k-points, surface states and underside included, so they aren't the material's own. Those points omit Γ, so they can overstate even the slab's gap, and serve only to compare states. The dipole is the whole cell's, and is positive where its positive end is on top.", "in_order": [{"state": "the surface before the step", "is": "a minimum", "energy_eV": 0.0, "lengths_Å": {"C115–Ga1": 3.46, "In114–N5": 2.37, "In114–C115": 2.16}, "bonded_neighbours_Å": {"Ga1": "N5 1.86, N22 1.87, N21 1.89", "N5": "Ga1 1.86, Ga25 1.94, Ga26 1.95, In114 2.37", "In114": "C115 2.16, C119 2.17, N6 2.30, N5 2.37", "C115": "H117 1.09, H118 1.09, H116 1.09, In114 2.16"}, "bader_charges_e": {"Ga1": 1.57, "N5": -1.63, "In114": 1.37, "C115": -0.37}, "gap_eV": {"r²SCAN+rVV10": 2.62, "HSE06-D3(BJ)": 3.46}, "band_edges_from_the_vacuum_eV": {"r²SCAN+rVV10": {"highest_filled": -5.59, "lowest_empty": -2.97}, "HSE06-D3(BJ)": {"highest_filled": -6.05, "lowest_empty": -2.59}}, "dipole_e_Å": 0.3}, {"state": "the path's start", "is": "a minimum", "energy_eV": 0.0, "lengths_Å": {"C115–Ga1": 3.39, "In114–N5": 2.38, "In114–C115": 2.16}}, {"state": "the saddle", "is": "a saddle", "energy_eV": 0.14, "lengths_Å": {"C115–Ga1": 2.45, "In114–N5": 2.26, "In114–C115": 2.27}, "angles_deg": {"In114–C115–Ga1": 77, "C115–In114–N5": 88}, "imaginary_wavenumber_per_cm": 87, "bonded_neighbours_Å": {"Ga1": "N5 1.89, N22 1.89, N21 1.92, C115 2.45", "N5": "Ga1 1.89, Ga25 1.91, Ga26 1.93, In114 2.26", "In114": "C119 2.15, C115 2.27, N5 2.26, N6 2.33", "C115": "H117 1.09, H118 1.09, H116 1.11, In114 2.27, Ga1 2.45"}, "bader_charges_e": {"Ga1": 1.62, "N5": -1.66, "In114": 1.41, "C115": -0.5}, "gap_eV": {"r²SCAN+rVV10": 2.67, "HSE06-D3(BJ)": 3.5}, "dipole_e_Å": 0.44}, {"state": "the path's end", "is": "a minimum", "energy_eV": -0.28, "lengths_Å": {"C115–Ga1": 1.98, "In114–N5": 2.18, "In114–C115": 3.15}, "bonded_neighbours_Å": {"Ga1": "N22 1.96, N21 1.96, N5 2.00, C115 1.98", "N5": "Ga26 1.93, Ga25 1.95, Ga1 2.00, In114 2.18", "In114": "C119 2.13, N5 2.18, N6 2.18", "C115": "H116 1.09, H118 1.09, H117 1.10, Ga1 1.98"}, "bader_charges_e": {"Ga1": 1.55, "N5": -1.64, "In114": 1.41, "C115": -0.45}, "gap_eV": {"r²SCAN+rVV10": 2.52, "HSE06-D3(BJ)": 3.3}, "dipole_e_Å": 0.55}]}, "structures": {"about": "Positions in Å of the reacting groups and the atoms that hold them, with the vacuum along +z. The slab is periodic in its plane, so two bonded atoms may be printed a cell apart. The minima and saddles are r²SCAN+rVV10's.", "the path's start": "Ga1 1.63 2.71 13.63; N5 1.66 4.54 13.93; N6 4.66 4.50 13.96; N21 0.01 1.92 13.01; N22 3.21 1.93 12.99; Ga25 0.01 5.15 13.11; Ga26 3.21 5.13 12.89; In114 3.21 4.82 15.72; C115 2.62 3.07 16.85; H116 2.49 2.19 16.21; H117 3.36 2.81 17.60; H118 1.67 3.30 17.34; C119 3.40 6.87 16.40", "the saddle": "Ga1 1.65 2.67 13.75; N5 1.65 4.56 13.86; N6 4.63 4.48 13.96; N21 0.03 1.93 13.04; N22 3.21 1.92 12.98; Ga25 0.00 5.15 13.09; Ga26 3.20 5.14 12.87; In114 3.03 4.46 15.65; C115 2.09 2.45 16.16; H116 1.91 1.53 15.56; H117 2.80 2.07 16.89; H118 1.15 2.69 16.66; C119 3.28 6.06 17.05", "the path's end": "Ga1 1.60 2.54 14.00; N5 1.72 4.53 13.93; N6 4.64 4.53 13.91; N21 0.02 1.93 13.00; N22 3.17 1.94 12.99; Ga25 0.04 5.12 13.13; Ga26 3.18 5.12 12.81; In114 3.19 4.68 15.53; C115 1.49 2.05 15.92; H116 1.25 0.99 15.97; H117 2.42 2.18 16.49; H118 0.70 2.63 16.41; C119 3.26 5.09 17.62"}, "notes_on_the_results": {"doubts": ["As relaxed, the surface differs from the surface as it was built and described: it has gained 1 N–In bond."]}, "run_times": ["relaxations with the learned potential PET-MAD and D3(BJ) (122 atoms): 255 s on 8 vCPUs (AMD EPYC).", "search for the step's paths with the learned potential PET-MAD and D3(BJ) (122 atoms): 3,031 s on 16 vCPUs (AMD EPYC).", "r²SCAN+rVV10 relaxation in our DFT code, with the learned potential PET-MAD choosing the steps, 3 runs (122 atoms): 103 to 173 s each on 16 vCPUs (AMD EPYC, Intel Xeon).", "r²SCAN+rVV10 single point in our DFT code, with a search for lower electronic states, 6 runs (122 atoms): 178 to 427 s each on 16 vCPUs (AMD EPYC, Intel Xeon).", "r²SCAN+rVV10 search for saddles and their ends in our DFT code, with the learned potential PET-MAD choosing the steps (122 atoms): 1,350 s on 16 vCPUs (Intel Xeon).", "rev-vdW-DF2 single point in our DFT code, with a search for lower electronic states, 2 runs (122 atoms): 97 to 126 s each on 16 vCPUs (AMD EPYC, Intel Xeon).", "RPBE single point in our DFT code, with a search for lower electronic states, 2 runs (122 atoms): 84 to 139 s each on 16 vCPUs (AMD EPYC, AMD EPYC 9755).", "HSE06-D3(BJ) single point in our DFT code, with a search for lower electronic states, 2 runs (122 atoms): 26 s each on one H100.", "ωB97M-V single point in our DFT code, with a search for lower electronic states, 2 runs (122 atoms): 64 to 69 s each on one H100.", "rev-vdW-DF2 single points on 2 structures in our DFT code, with a search for lower electronic states (122 atoms): 187 s on 16 vCPUs (AMD EPYC).", "RPBE single points on 2 structures in our DFT code, with a search for lower electronic states (122 atoms): 624 s on 16 vCPUs (Intel Xeon).", "HSE06-D3(BJ) single points on 2 structures in our DFT code, with a search for lower electronic states (122 atoms): 76 s on one H100.", "ωB97M-V single points on 2 structures in our DFT code, with a search for lower electronic states (122 atoms): 135 s on one H100.", "r²SCAN+rVV10 force constants by finite differences in our DFT code, 3 runs (122 atoms): 1,672 to 2,474 s each on 16 vCPUs (AMD EPYC, Intel Xeon).", "search for the lowest product with the learned potential PET-MAD and D3(BJ) (122 atoms): 477 s on 16 vCPUs (AMD EPYC)."]}